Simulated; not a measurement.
{"formula": "AgGa8Al5", "space_group": "I-4", "property": "relaxed structure and formation energy", "method": {"name": "r²SCAN", "program": "dft", "known_error": "On alloys and other crystals with few anions or none in our tests, it missed measured formation enthalpies by 0.05 eV per atom and volumes by 1.5% on average. Its competing phases and elements may have used any of our builds. Put on one zero, their energies agreed within 0.13 meV per atom in nine of ten, but about one magnetic run in fifty ended in another state."}, "notes": ["A learned potential took the relaxation's first steps, and DFT finished it. No distortion of lower symmetry was looked for, except any that an order of spins or orbitals brings, so the crystal may be unstable against one.", "The hull is built from a list of measured and predicted phases of these elements, in the same method. Most of those were relaxed by a learned potential and then loosely by DFT, which in a few left the potential's cell as it was.", "In our tests the cohesive energies of 22 transition metals missed by 0.4 eV per atom on average, and a compound carries its elements' errors in proportion.", "The states at the Fermi level are averaged over about 0.1 eV.", "A label such as Ga1 counts that element's sites, in the structure's order.", "The formation energy is relative to fcc Ag, α-Ga and fcc Al.", "Our list of phases has no other structure of this formula, so none was compared."], "structure": {"cell": {"a": 8.541, "c": 7.016}, "sites": [["Ag", "2a", 0, 0, 0], ["Ga", "8g", 0.0599, 0.1546, 0.3304], ["Ga", "8g", 0.1721, 0.3368, 0.0117], ["Al", "2c", 0, 0.5, 0.25], ["Al", "8g", 0.1064, 0.6543, 0.8687]], "relaxed_in": "r²SCAN", "before_relaxation": {"source": "a calculated one from the Alexandria database", "space_group": "I-4", "cell": {"a": 8.643, "c": 7.062}, "sites": [["Ag", "2a", 0, 0, 0], ["Ga", "8g", 0.0559, 0.1563, 0.3326], ["Ga", "8g", 0.1639, 0.3265, 0.0069], ["Al", "2c", 0, 0.5, 0.25], ["Al", "8g", 0.1157, 0.6446, 0.872]]}}, "values": {"formation_energy_eV_per_atom": 0.115, "energy_above_hull_meV_per_atom": 121, "cohesive_energy_eV_per_atom": 3.0, "band_gap_eV": 0.0, "states_at_fermi_level_per_eV_per_atom": 0.37, "unenhanced_sommerfeld_coefficient_mJ_per_K2_per_mol_of_atoms": 0.87, "density_g_per_cm3": 5.19, "volume_Å3_per_atom": 18.28, "magnetic_order": "none", "dimensions_of_bonding": 3, "is_polar": false, "nearest_neighbours_Å": {"Ga–Al": 2.58, "Ga–Ga": 2.62, "Ag–Ga": 2.72}, "neighbours": {"Ag": "8 Ga (4 at 2.72 and 4 at 3.23 Å) and 4 Al at 3.22 Å", "Ga1": "6 Ga at 2.62 to 3.11 Å, 1 Ag at 2.72 Å and 3 Al (1 at 2.84, 1 at 3.04 and 1 at 3.05 Å)", "Ga2": "5 Al at 2.58 to 2.95 Å, 3 Ga (1 at 2.62, 1 at 2.65 and 1 at 2.89 Å) and 1 Ag at 3.23 Å", "Al1": "8 Ga (4 at 2.63 and 4 at 3.05 Å) and 4 Al at 3.12 Å", "Al2": "6 Ga at 2.58 to 3.04 Å, 4 Al (2 at 2.81, 1 at 3.12 and 1 at 3.20 Å) and 1 Ag at 3.22 Å"}, "lowest_mixture_of_other_formulas": [{"formula": "Ga", "share_of_atoms": 0.571}, {"formula": "Al", "share_of_atoms": 0.286}, {"formula": "AgAl", "space_group": "Pmmn", "share_of_atoms": 0.143, "formation_energy_eV_per_atom": -0.043, "structure_is_from": "Alexandria"}], "energy_above_that_mixture_meV_per_atom": 121}, "notes_on_the_results": {"notes": ["No moments survive from a start with parallel spins."]}, "run_times": {"relaxation_and_ground_state": ["The learned potential PET-MAD, first guess at the structure, which DFT may not use (14 atoms): 14 s on 4 vCPUs (Intel Xeon).", "r²SCAN single point, 3 runs (14 atoms): from 14 s (5×5×5 k-mesh, light settings) to 30 s (5×5×5 k-mesh, spin-polarised, light settings) on 4 vCPUs, summing to 64 s.", "r²SCAN single point (14 atoms, 7×7×7 k-mesh): 6 s on 16 vCPUs (AMD EPYC).", "r²SCAN relaxation (14 atoms, 144 k-points, 5 steps): 11 s on 16 vCPUs (AMD EPYC).", "r²SCAN single point with band energies (14 atoms, 192 k-points, bands at 112 k-points): 15 s on 16 vCPUs (AMD EPYC).", "Together these used 14 vCPU-minutes."]}}